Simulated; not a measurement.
{"material": "amorphous SiO₂/largely crystalline HfO₂ with an oxide layer of 50% La and 50% W, at 10.9×10¹⁴ cations/cm²", "family": "thinner and thicker dipole layers between amorphous silica and largely crystalline hafnia", "design": {"dopant": "W", "codopant": "La", "share": 50, "cations": 12}, "added_cations_1e14_per_cm2": {"La": 5.44, "W": 5.44}, "method": "Learned potentials made this structure. NEP89 quenched the two films, and PET-MAD relaxed them, and then, with every mass set to 25 u, melted the middle of the stack at 5000 K, held it at 3200 K for 4.5 ps, cooled it to 1400 K in 9 ps and then to 100 K, and relaxed it. r²SCAN at 500 eV (PAW, Γ point, dipole correction) then relaxed it for up to 12 steps, towards 0.12 eV/Å. Atoms tagged 0 stayed where the potentials put them, and those tagged 2 moved as one body. The undoped stacks' and crystalline oxides' values were calculated beforehand in the DFT code, with the same PAW files. A threshold shift is the vacuum step of a blank, which is the same stack with a layer of HfO₂, less this stack's. The blank's layer has as many cations as this one. What HSE06 adds to the blank is taken from a blank with eight. No cell was tested for whether bonds still join the silica to the hafnia.", "check_against_measurements": "At this dose the method failed its check. With La, Al and Y, mean shifts from the blank were 0.37 V off, where predicting no shift gives 0.29, though the three came out in the measured order. From the stack with no layer, which wasn't the check's zero, they were 0.20 V off. The measured values were interpolated or scaled from other doses, and the other elements and quantities are unchecked at this one. Measured with La alone, in other stacks: −55 mV for each 10¹⁴/cm² (Suarez-Segovia et al., IEEE Electron Device Letters), and −0.35 V from a cap of unknown dose (Sato et al., VLSI Symposium 2008). No measured shift was compared for W.", "limits": "There is no silicon channel, gate metal or fixed charge, and the layer was put at the interface by hand. The potentials have no explicit long-range electrostatics. PET-MAD's energies favour large dipoles more than r²SCAN's do, so it probably exaggerates differences between layers. The slab's free faces can set its gap. The melt's height is fixed by an assumed volume for each oxide, which the added thickness mostly repeats.", "note": "This is one small glass. Its step scatters from glass to glass by 0.6 to 1.2 V, depending on the layer, so only the mean of many is a prediction. A state's shares are as the DFT code divides it among the atoms, and another division would give other shares.", "zero_of_the_shifts": "The blank only adds HfO₂ to HfO₂, which should shift nothing, yet its vacuum step lies 0.41 ± 0.05 V from that of the stack with no layer, for an unknown cause. So the zero of these shifts is unsure by about that much, and those from the blank were mostly more negative than the measured ones.", "threshold_shift_of_all_cells_V": {"mean": -0.725, "standard_error": 0.071, "cells": 125, "mean_from_the_stack_with_no_layer": -0.318}, "r2SCAN": {"vacuum_step_hafnia_less_silica_eV": -0.95, "slab_gap_eV": 2.897, "highest_filled_state_shares": {"Si": 0.0, "O": 0.94, "Hf": 0.06, "La": 0.0, "W": 0.0}, "lowest_empty_state_shares": {"Si": 0.01, "O": 0.4, "Hf": 0.0, "La": 0.01, "W": 0.57}, "threshold_shift_V": -0.847, "largest_force_left_eV_per_angstrom": 0.074, "dopants": {"La": {"effective_coordination_number": 5.49, "oxygen_bond_angstrom": 2.443, "share_of_its_oxygens_on_Si": 0.31, "share_of_its_oxygens_on_Hf": 0.34}, "W": {"effective_coordination_number": 4.57, "oxygen_bond_angstrom": 1.845, "share_of_its_oxygens_on_Si": 0.15, "share_of_its_oxygens_on_Hf": 0.37}}, "Si_O_Si_bridges": 44, "oxygens_on_one_Si": 9, "O_O_bonds": 0}, "structure_from_the_learned_potentials": {"cell_angstrom": [10.5, 10.5, 32.0], "elements": "Si O Si O O O O Si Si Si O Si Si O O O O O Si O O O Si Si O O Si O O Si Si O Si O O O O O Si O O Si O O O O O Si Si O O O O Si Si O O O O O O Si Si O O O O Si O Si O O O Hf Hf O Hf Hf O Hf Hf O O O O O O O O O Hf Hf Hf O O O O O O O Hf Hf Hf Hf O O O O Hf O O O Hf O O Hf O O O O O Hf O O O O O Hf O O O O Hf O Hf Hf Hf Hf O O O O O Hf La W O O O O O O O La O W La O La O W O O O La W O O O O O O O O O O O O W W O O La", "tags": "111110010000110110011101010101100001001110000101001011000001110010111011222111211211211111222111121211121212111112122212112122121112111112111221111111111111111111111111111111111111111", "positions_angstrom": [[6.519, 6.752, 9.698], [4.242, 9.216, 14.946], [0.216, 3.788, 10.037], [3.915, 1.179, 12.911], [7.346, 0.3, 9.941], [4.228, 0.771, 5.992], [3.615, 0.023, 8.346], [0.854, 6.552, 9.97], [8.544, 1.323, 6.108], [1.654, 8.799, 6.612], [7.317, 7.693, 6.089], [6.32, 3.353, 6.144], [10.425, 7.094, 12.726], [7.016, 3.218, 9.982], [10.498, 6.438, 8.533], [7.14, 5.711, 10.757], [0.113, 7.434, 11.112], [3.289, 8.769, 6.443], [4.272, 9.977, 6.961], [6.636, 8.3, 10.183], [2.528, 9.307, 12.051], [9.359, 7.617, 17.302], [1.027, 1.058, 5.823], [5.628, 2.98, 9.21], [3.034, 5.487, 8.009], [4.878, 1.844, 10.175], [7.544, 6.204, 6.732], [2.453, 6.875, 9.931], [8.376, 9.32, 7.972], [5.122, 1.45, 11.756], [7.989, 4.278, 10.692], [3.107, 3.1, 7.118], [0.102, 6.146, 6.953], [7.594, 2.522, 5.559], [7.888, 10.376, 5.692], [9.237, 4.284, 9.639], [9.104, 5.886, 6.425], [1.35, 9.315, 8.154], [1.305, 9.692, 12.991], [9.846, 0.155, 9.813], [0.884, 5.08, 10.74], [2.081, 4.222, 7.653], [1.308, 1.248, 7.429], [0.946, 4.78, 6.646], [2.177, 1.953, 5.045], [0.074, 2.484, 10.964], [8.712, 1.345, 7.752], [6.935, 9.668, 11.007], [7.343, 9.203, 6.692], [6.665, 4.953, 6.151], [7.917, 9.231, 12.19], [1.139, 9.95, 5.565], [5.575, 10.306, 11.669], [3.694, 5.613, 9.54], [8.544, 0.18, 8.876], [5.803, 9.532, 7.084], [6.145, 2.661, 7.622], [0.892, 7.412, 6.304], [7.179, 6.339, 8.31], [2.216, 2.726, 17.936], [1.261, 3.509, 8.853], [0.377, 0.91, 10.797], [2.012, 0.276, 8.54], [4.918, 3.121, 5.307], [3.511, 5.158, 11.29], [10.025, 1.533, 5.463], [1.805, 0.758, 10.048], [7.663, 7.996, 13.282], [4.692, 4.277, 9.293], [3.613, 2.255, 5.818], [4.887, 6.746, 9.688], [7.822, 8.639, 14.724], [2.06, 9.707, 25.106], [9.066, 8.035, 26.236], [0.326, 5.599, 24.628], [0.346, 6.375, 22.609], [9.075, 2.661, 24.053], [8.915, 8.538, 19.175], [9.075, 4.609, 25.134], [3.561, 0.484, 21.769], [5.551, 7.8, 22.499], [7.316, 6.79, 26.364], [8.746, 9.671, 20.891], [7.249, 1.245, 23.796], [5.564, 1.643, 25.811], [3.88, 7.469, 18.551], [5.696, 6.69, 20.78], [3.838, 6.351, 22.749], [9.028, 1.95, 22.096], [3.924, 9.025, 22.676], [3.807, 0.308, 25.643], [7.308, 0.307, 25.655], [5.563, 8.044, 26.23], [7.159, 9.054, 22.651], [3.87, 3.713, 23.441], [8.013, 2.641, 14.732], [2.222, 6.886, 20.708], [3.818, 9.23, 26.946], [8.811, 7.01, 20.757], [9.066, 1.639, 25.827], [2.237, 8.435, 19.079], [0.267, 5.996, 20.569], [7.518, 0.625, 21.604], [3.826, 5.602, 24.627], [2.714, 10.27, 18.127], [2.065, 1.643, 25.809], [7.31, 6.38, 22.774], [2.055, 7.136, 24.43], [7.502, 5.21, 21.117], [3.818, 1.208, 23.788], [9.438, 10.302, 18.313], [1.531, 7.493, 17.179], [2.028, 2.644, 24.023], [5.576, 4.616, 25.124], [0.336, 8.931, 22.695], [0.305, 0.305, 25.654], [5.557, 7.136, 24.424], [3.816, 6.788, 26.367], [7.248, 5.156, 19.104], [0.312, 9.225, 26.955], [5.151, 1.936, 17.8], [6.249, 3.293, 19.03], [7.306, 9.228, 26.955], [9.365, 4.456, 21.095], [2.075, 4.613, 25.125], [0.316, 6.784, 26.373], [7.305, 3.76, 23.526], [7.331, 5.6, 24.626], [0.318, 3.732, 23.392], [5.585, 6.82, 16.604], [5.784, 3.628, 15.755], [5.565, 9.708, 25.094], [5.721, 6.571, 18.612], [1.44, 4.328, 20.679], [0.227, 2.824, 21.267], [9.039, 8.135, 22.501], [5.597, 2.749, 24.088], [2.062, 8.039, 26.235], [6.994, 8.214, 18.605], [1.992, 1.95, 22.038], [0.308, 1.354, 23.977], [9.069, 7.132, 24.428], [9.06, 9.703, 25.109], [2.071, 7.986, 22.441], [3.367, 6.571, 15.986], [3.729, 0.398, 14.598], [2.923, 6.841, 13.502], [7.667, 2.987, 17.532], [1.929, 10.466, 14.306], [10.156, 2.139, 19.471], [7.544, 0.675, 16.921], [3.971, 4.664, 13.986], [5.521, 0.711, 21.603], [6.498, 9.076, 16.339], [3.613, 1.619, 19.975], [3.364, 1.486, 18.186], [6.543, 4.505, 13.541], [9.373, 5.398, 15.839], [3.71, 4.798, 20.959], [3.338, 1.354, 16.006], [9.015, 1.551, 18.155], [0.434, 8.431, 13.503], [5.693, 0.88, 15.07], [1.392, 5.223, 15.995], [4.187, 7.938, 11.881], [6.782, 2.165, 15.916], [0.32, 7.913, 19.559], [7.522, 1.619, 19.697], [2.437, 9.552, 20.797], [4.726, 4.678, 18.815], [9.988, 2.11, 16.788], [0.684, 5.754, 13.254], [10.472, 5.374, 18.525], [8.384, 4.051, 12.217], [1.76, 3.504, 13.241], [5.961, 2.569, 12.502], [0.345, 0.282, 12.268], [8.848, 6.892, 13.028], [2.61, 5.049, 12.902], [0.03, 6.244, 16.988], [6.091, 3.747, 21.024], [6.232, 7.242, 13.061], [10.43, 3.682, 14.796]]}, "structure_after_r2SCAN": {"cell_angstrom": [10.5, 10.5, 32.0], "elements": "Si O Si O O O O Si Si Si O Si Si O O O O O Si O O O Si Si O O Si O O Si Si O Si O O O O O Si O O Si O O O O O Si Si O O O O Si Si O O O O O O Si Si O O O O Si O Si O O O Hf Hf O Hf Hf O Hf Hf O O O O O O O O O Hf Hf Hf O O O O O O O Hf Hf Hf Hf O O O O Hf O O O Hf O O Hf O O O O O Hf O O O O O Hf O O O O Hf O Hf Hf Hf Hf O O O O O Hf La W O O O O O O O La O W La O La O W O O O La W O O O O O O O O O O O O W W O O La", "tags": "111110010000110110011101010101100001001110000101001011000001110010111011222111211211211111222111121211121212111112122212112122121112111112111221111111111111111111111111111111111111111", "positions_angstrom": [[6.485, 6.792, 9.675], [4.032, 9.333, 14.837], [0.193, 3.854, 10.018], [3.714, 1.239, 12.725], [7.298, 0.361, 9.866], [4.228, 0.771, 5.992], [3.615, 0.023, 8.346], [0.846, 6.614, 9.944], [8.544, 1.323, 6.108], [1.654, 8.799, 6.612], [7.317, 7.693, 6.089], [6.32, 3.353, 6.144], [10.255, 7.178, 12.622], [7.044, 3.223, 9.984], [10.498, 6.438, 8.533], [7.058, 5.732, 10.75], [0.025, 7.495, 11.021], [3.289, 8.769, 6.443], [4.272, 9.977, 6.961], [6.592, 8.36, 10.108], [2.308, 9.389, 11.98], [9.149, 7.839, 17.046], [1.027, 1.058, 5.823], [5.656, 3.025, 9.188], [3.034, 5.487, 8.009], [4.811, 1.915, 10.08], [7.544, 6.204, 6.732], [2.433, 6.948, 9.893], [8.376, 9.32, 7.972], [4.989, 1.535, 11.671], [7.962, 4.327, 10.709], [3.107, 3.1, 7.118], [0.102, 6.146, 6.953], [7.594, 2.522, 5.559], [7.888, 10.376, 5.692], [9.221, 4.404, 9.673], [9.104, 5.886, 6.425], [1.35, 9.315, 8.154], [1.111, 9.761, 12.957], [9.839, 0.14, 9.797], [0.917, 5.13, 10.723], [2.081, 4.222, 7.653], [1.308, 1.248, 7.429], [0.946, 4.78, 6.646], [2.177, 1.953, 5.045], [0.0, 2.53, 10.894], [8.712, 1.345, 7.752], [6.843, 9.747, 10.926], [7.343, 9.203, 6.692], [6.665, 4.953, 6.151], [7.823, 9.338, 12.11], [1.139, 9.95, 5.565], [5.479, 10.396, 11.572], [3.716, 5.624, 9.521], [8.544, 0.18, 8.876], [5.803, 9.532, 7.084], [6.145, 2.661, 7.622], [0.892, 7.412, 6.304], [7.179, 6.339, 8.31], [1.972, 2.916, 17.709], [1.24, 3.534, 8.846], [0.332, 0.961, 10.764], [2.012, 0.276, 8.54], [4.918, 3.121, 5.307], [3.497, 5.13, 11.18], [10.025, 1.533, 5.463], [1.772, 0.799, 10.032], [7.515, 8.086, 13.16], [4.797, 4.369, 9.221], [3.613, 2.255, 5.818], [4.856, 6.811, 9.621], [7.693, 8.699, 14.603], [1.855, 9.972, 24.813], [8.861, 8.3, 25.943], [0.122, 5.864, 24.334], [0.136, 6.632, 22.317], [8.873, 2.927, 23.768], [8.706, 8.748, 18.9], [8.87, 4.874, 24.84], [3.361, 0.73, 21.488], [5.341, 8.049, 22.208], [7.111, 7.055, 26.071], [8.532, 9.89, 20.617], [7.043, 1.517, 23.516], [5.359, 1.908, 25.517], [3.684, 7.693, 18.266], [5.485, 6.895, 20.508], [3.628, 6.618, 22.464], [8.823, 2.189, 21.825], [3.725, 9.281, 22.404], [3.602, 0.573, 25.35], [7.103, 0.572, 25.361], [5.358, 8.309, 25.936], [6.942, 9.304, 22.38], [3.663, 3.981, 23.15], [7.757, 2.745, 14.549], [2.016, 7.114, 20.414], [3.613, 9.495, 26.653], [8.588, 7.227, 20.464], [8.861, 1.904, 25.533], [2.023, 8.644, 18.797], [0.048, 6.224, 20.283], [7.319, 0.861, 21.334], [3.622, 5.867, 24.333], [2.512, 10.486, 17.863], [1.86, 1.908, 25.515], [7.108, 6.646, 22.489], [1.85, 7.401, 24.136], [7.286, 5.421, 20.867], [3.61, 1.475, 23.503], [9.262, 10.517, 18.054], [1.299, 7.695, 16.946], [1.827, 2.908, 23.74], [5.372, 4.881, 24.83], [0.126, 9.181, 22.407], [0.1, 0.57, 25.36], [5.352, 7.4, 24.13], [3.611, 7.053, 26.074], [7.031, 5.326, 18.856], [0.107, 9.49, 26.661], [4.957, 2.136, 17.516], [6.027, 3.484, 18.797], [7.101, 9.493, 26.662], [9.154, 4.692, 20.847], [1.87, 4.878, 24.832], [0.112, 7.049, 26.08], [7.106, 4.035, 23.22], [7.126, 5.865, 24.333], [0.115, 3.992, 23.108], [5.381, 6.958, 16.358], [5.57, 3.81, 15.528], [5.36, 9.973, 24.801], [5.51, 6.747, 18.356], [1.218, 4.564, 20.389], [0.021, 3.063, 20.988], [8.831, 8.373, 22.2], [5.393, 3.008, 23.786], [1.857, 8.304, 25.942], [6.771, 8.404, 18.358], [1.801, 2.21, 21.75], [0.106, 1.619, 23.686], [8.864, 7.397, 24.135], [8.855, 9.968, 24.816], [1.86, 8.241, 22.136], [3.135, 6.798, 15.764], [3.533, 0.522, 14.446], [2.723, 6.95, 13.218], [7.44, 3.178, 17.289], [1.731, 10.54, 14.255], [9.944, 2.37, 19.207], [7.31, 0.851, 16.724], [3.735, 4.801, 13.88], [5.321, 0.969, 21.36], [6.294, 9.215, 16.132], [3.452, 1.837, 19.696], [3.151, 1.699, 17.911], [6.308, 4.682, 13.416], [9.105, 5.588, 15.591], [3.485, 5.025, 20.693], [3.125, 1.586, 15.772], [8.81, 1.754, 17.905], [0.229, 8.498, 13.443], [5.457, 0.994, 14.866], [1.141, 5.438, 15.767], [4.023, 8.1, 11.696], [6.52, 2.308, 15.734], [0.104, 8.15, 19.313], [7.317, 1.816, 19.439], [2.242, 9.779, 20.516], [4.502, 4.862, 18.556], [9.748, 2.305, 16.513], [0.503, 5.831, 13.122], [10.215, 5.574, 18.268], [8.343, 4.125, 12.244], [1.577, 3.592, 13.07], [5.774, 2.691, 12.413], [0.184, 0.383, 12.243], [8.672, 6.966, 12.858], [2.424, 5.132, 12.726], [-0.217, 6.431, 16.724], [5.868, 3.948, 20.784], [6.066, 7.376, 12.906], [10.113, 3.847, 14.489]]}, "run_times": ["melt and quench of 2 cells with the learned potential PET-MAD, 64 runs (183 atoms): 2,870 to 6,989 s each on 4 vCPUs (AMD EPYC, Intel Xeon).", "r²SCAN relaxation, 127 runs (183 atoms): 169 to 1,057 s each on 16 vCPUs (AMD EPYC, Intel Xeon).", "HSE06 single point, 3 runs (183 atoms): 567 to 1,254 s each on 16 vCPUs (AMD EPYC, Intel Xeon)."]}